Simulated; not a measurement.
{"formula": "Sc2Ni2Ag", "space_group": "P4/mbm", "property": "plasma frequency and Fermi velocity", "method": {"name": "r²SCAN", "program": "The DFT code and BoltzTraP2 26.3.1", "known_error": "In our tests on 28 metals, its plasma frequencies missed the measured ones by 13% in the median and were mostly too high, most of all in the magnets Fe and FeSn, at 1.7 and 2.6 times the measured."}, "notes": ["BoltzTraP2 interpolated the bands from 2090 irreducible k-points. The sums over the Fermi surface are at 300 K, without spin–orbit coupling. The plasma frequency is Drude's, unscreened. All electrons are taken to have one mean free path λ, which isn't calculated. Correlations that make electrons heavier are left out."], "structure": {"cell": {"a": 7.027, "c": 3.284}, "sites": [["Sc", "4g", 0.1706, 0.6706, 0], ["Ni", "4h", 0.3755, 0.8755, 0.5], ["Ag", "2b", 0, 0, 0.5]], "relaxed_in": "r²SCAN", "starting_structure": "a calculated one from the Alexandria database"}, "values": {"plasma_frequency_eV": 4.1, "rms_fermi_velocity_1e5_m_per_s": 3.75, "resistivity_times_mean_free_path_1e-16_ohm_m2": 12.1, "lowest_plasma_frequency_eV": 3.99, "highest_plasma_frequency_eV": 4.31, "resistivity_times_mean_free_path_along_best_axis_1e-16_ohm_m2": 11.6, "resistivity_times_mean_free_path_along_worst_axis_1e-16_ohm_m2": 12.4}, "ground_state": {"method": "r²SCAN", "program": "dft", "energy_above_hull_meV_per_atom": 38, "magnetic_order": "none"}, "notes_on_the_results": {"notes": ["The plasma frequency is 3.99 eV in the ab plane and 4.31 along c, with a root mean square of 4.10. On their own k-mesh, these sums have 0.74 states per eV and atom at the Fermi level.", "The resistivity times λ is 12.4 × 10⁻¹⁶ Ω m² in the ab plane and 11.6 along c, with a harmonic mean of 12.1."]}, "run_times": {"this_property": ["r²SCAN single point with band energies (10 atoms, 256 k-points, bands at 60 k-points): 20 s on 4 vCPUs (AMD EPYC).", "r²SCAN single point with band energies, 9 runs (10 atoms, 256 k-points): from 11 s (bands at 140 k-points) to 28 s (bands at 1,045 k-points) on 16 vCPUs (AMD EPYC), summing to 2.7 min.", "BoltzTraP2, band interpolation and Boltzmann transport, 5 runs (10 atoms, 9 bands): from 5 s (60 irreducible k-points) to 38 s (2,090 irreducible k-points) on 4 vCPUs (AMD EPYC), summing to 62 s.", "Together these used 48 vCPU-minutes."]}}